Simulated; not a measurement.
{"formula": "CdAu2F12", "space_group": "C2/c", "property": "elastic stiffness", "method": {"name": "r²SCAN, from the stresses under small strains with the atoms relaxed, at 0 K", "program": "dft", "known_error": "In our tests of r²SCAN on semiconductors and insulators without moments, the bulk modulus was typically 6% from the measured one (167 crystals), and the shear modulus 4%, mostly too high (57)."}, "notes": ["The values leave out spin–orbit coupling.", "The remaining notes are on the crystal's structure and ground state.", "In our tests on compounds of Rh, Ir, Pd, Pt or Au with oxygen or a halogen, the gap in r²SCAN was typically 30 to 50% narrower than HSE06's, which may itself be too wide."], "caution": "Some of these results are doubtful; see the notes after them.", "values": {"bulk_modulus_GPa": null, "shear_modulus_GPa": null, "young_modulus_GPa": null, "poisson_ratio": null, "elastically_stable": null, "elastic_constants_GPa": null, "density_g_per_cm3": 5.57}, "structure": {"cell": {"a": 11.291, "b": 8.792, "c": 10.025, "beta": 118.31}, "sites": [["Cd", "4e", 0, 0.1835, 0.25], ["Au", "8f", 0.2509, 0.4988, 0.8679], ["F", "8f", 0.1359, 0.3497, 0.2232], ["F", "8f", 0.1335, 0.0088, 0.2265], ["F", "8f", 0.1354, 0.146, 0.9907], ["F", "8f", 0.1376, 0.4873, 0.4578], ["F", "8f", 0.1372, 0.1601, 0.4984], ["F", "8f", 0.1417, 0.3449, 0.7372]], "relaxed_in": "r²SCAN", "starting_structure": "a measured one from the Crystallography Open Database"}, "ground_state": {"method": "r²SCAN", "program": "dft", "energy_above_hull_meV_per_atom": 0, "magnetic_order": "none"}, "notes_on_the_results": {"notes": ["A strain of about 1% moves atoms by up to 0.38 Å, too far for the stresses to be taken as linear in it, so there are no reliable elastic constants. The crystal is very soft along that motion, or unstable. Atoms of the site F4, counting that element's sites in the structure's order, move furthest, one of them roughly along [112], under the strain ε₃ = −1% (x along a and y in the plane of a and b).", "A linear fit to the stresses all the same gives, in GPa, C₁₁ = 49.8, C₁₂ = 24.7, C₁₃ = 6.7, C₂₂ = 26.5, C₂₃ = 19.1, C₃₃ = −36.1, C₄₄ = 4.9, C₅₅ = 6.7, C₆₆ = 23.1, C₁₅ = 1.7, C₂₅ = −1.6, C₃₅ = −5.4, C₄₆ = −1.6 (atoms relaxed under strains of about 1%, x along a and y in the plane of a and b). By those the crystal would be mechanically unstable, but such a fit can't show that it is. These numbers may be far off, and don't count as results.", "The remaining notes are on the crystal's structure and ground state.", "Started from a learned potential's guess instead, DFT relaxes the crystal into another form, with space group C2/c and 14.19 Å³ per atom, which is 4 meV per atom lower."]}, "run_times": {"this_property": ["r²SCAN relaxation in a fixed cell for the elastic constants, 8 runs (30 atoms, 48 k-points): from 27 s (6 steps) to 44 s (7 steps) on 16 vCPUs (AMD EPYC), summing to 4.7 min."]}}